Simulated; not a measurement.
{"formula": "ScHfRuRh", "space_group": "F-43m", "property": "Mössbauer parameters", "of": {"nucleus": "99Ru"}, "method": {"name": "r²SCAN", "program": "dft", "known_error": "In our tests its isomer shifts missed 11 measured ones by 0.06 mm/s on average, of a range of 1.9."}, "notes": ["The parameters are for atoms at rest. Velocities are for the γ ray of 89.4 keV.", "The isomer shift is against Ru metal, from the density at the nucleus by a straight line that is fitted to the measured shifts of 11 sites. Four of those are complex ions, which we calculated in salts of our own choice.", "The values leave out spin–orbit coupling."], "values": {"sites": {"Ru": {"isomer_shift_mm_per_s": -0.12, "quadrupole_coupling_mm_per_s": 0}}}, "structure": {"cell": {"a": 6.438}, "sites": [["Sc", "4a", 0, 0, 0], ["Hf", "4b", 0.5, 0.5, 0.5], ["Ru", "4c", 0.25, 0.25, 0.25], ["Rh", "4d", 0.75, 0.75, 0.75]], "relaxed_in": "r²SCAN", "starting_structure": "a calculated one from the Alexandria database"}, "ground_state": {"method": "r²SCAN", "program": "dft", "energy_above_hull_meV_per_atom": 43, "magnetic_order": "none"}, "notes_on_the_results": {"notes": ["By Löwdin's projections, Ru's d orbitals hold 7.54 electrons. These counts move charge from anions to cations, so they compare only between sites with like neighbours, and to about 0.03 electron."]}, "run_times": {"this_property": ["r²SCAN single point with electric field gradients, 2 runs (4 atoms): 43 s (18×18×18 k-mesh) and 83 s (25×25×25 k-mesh) on 4 vCPUs (Intel Xeon).", "r²SCAN single point (4 atoms, 15×15×15 k-mesh): 16 s on 4 vCPUs (AMD EPYC).", "Together these used 9.5 vCPU-minutes."]}}